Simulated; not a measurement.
{"title": "Co-reactant's ligand exchange, on α-cristobalite SiO₂(101) with 4.9 single silanols per nm²: first Mo(NtBu)₂(NMe₂)₂ binds at O–H and loses NMe₂ as HNMe₂; and in this step H₂O replaces the grafted group's NMe₂ with OH, releasing HNMe₂", "sort": "co-reactant's ligand exchange", "process": "Steps of this sort occur in a co-reactant's half-cycle of atomic layer deposition. These molecules and this surface are one of many combinations that were calculated for comparison, and need not be a working process.", "equation": "O–Mo(NtBu)₂(NMe₂)* + H₂O → O–Mo(NtBu)₂(OH)* + HNMe₂", "notation": "A star marks what is bound to the surface. The atoms before a grafted atom count the surface's hydrogens that its ligands have taken, and it may be bonded to more. NtBu is tert-butylimido and NMe₂ is dimethylamido.", "surface": "α-cristobalite SiO₂(101) with 4.9 single silanols per nm², carrying the product of O–H* + Mo(NtBu)₂(NMe₂)₂ → O–Mo(NtBu)₂(NMe₂)* + HNMe₂. Its Mo atom is bonded to one O of the face's own", "molecules": ["Mo(NtBu)₂(NMe₂)₂, bis(tert-butylimido)bis(dimethylamido)molybdenum", "H₂O, water", "HNMe₂, dimethylamine"], "series": [{"series": "on α-cristobalite SiO₂(101) with 4.9 single silanols per nm²: first M(NtBu)₂(NMe₂)₂ binds at O–H and loses NMe₂ as HNMe₂; and in this step H₂O replaces the grafted group's NMe₂ with OH, releasing HNMe₂", "what_changes": "the central atom M", "here": "Mo"}, {"series": "on α-cristobalite SiO₂(101) with 4.9 single silanols per nm²: first a precursor of Mo binds at O–H and loses NMe₂ as HNMe₂; and in this step H₂O replaces the grafted group's NMe₂ with OH, releasing HNMe₂", "what_changes": "the rest of the precursor", "here": "Mo(NtBu)₂(NMe₂)₂"}, {"series": "on α-cristobalite SiO₂(101) with 4.9 single silanols per nm²: first Mo(NtBu)₂(NMe₂)₂ binds at O–H and loses NMe₂ as HNMe₂; and in this step HY replaces the grafted group's NMe₂ with Y, releasing HNMe₂", "what_changes": "the molecule HY", "here": "H₂O"}, {"series": "on α-cristobalite SiO₂(101) with 4.9 single silanols per nm²: first Mo(NtBu)₂(NMe₂)₂ binds at O–H and loses NMe₂ as HNMe₂; and in this step H₂O replaces the grafted group's NMe₂ with OH, releasing HNMe₂, with or without a helper, whose own adsorption counts in energies from the gas", "what_changes": "the helping molecule", "here": "none"}], "method": {"slab": "The slab was cut from the bulk crystal, with two sheets of tetrahedra. Its lowest layers are held at the bulk's places, and their cut bonds are capped with H. Its top was annealed with the learned potential PET-MAD-S 1.6, and r²SCAN+rVV10 then chose among several forms. The cell has r²SCAN+rVV10's own lattice constants. For this record DFT relaxed all but the 40 held atoms of the slab's 149 (MoSi₃₂C₁₀H₃₉N₃O₆₄), in a periodic cell of 12.86 by 12.86 Å at 99° (1.63 nm²) that is 27.5 Å high.", "dft": "Plane-wave PAW DFT in our DFT code, with a cutoff of 540 eV (around which the plane waves fade out), the Γ point alone, Gaussian smearing of 0.01 eV and a dipole correction. Each gas is one molecule in a box, at the same cutoff. Structures were converged on r²SCAN+rVV10's own forces, to 0.03 eV/Å unless a doubt says otherwise, by our optimiser, in which a learned potential only chooses the next point. Each energy is then a single point with a search for lower electronic states, magnetic ones included. The values in HSE06-D3(BJ), rev-vdW-DF2, RPBE and ωB97M-V are such single points on r²SCAN+rVV10's structures, and not those methods' own minima or saddles. RPBE has no dispersion term, so can put a state that dispersion binds, as it does a large adsorbed molecule, far too high.", "search": "Paths were searched with the potential PET-MAD (PET-MAD-S 1.6, learned from r²SCAN without spin), with D3(BJ) added. From 3 choices of reacting atoms it relaxed 217 poses with the bonds half made, tried to climb from 32 of them to saddles, and drove the bonds from 20 other starts, and found 47 paths, repeats included. The choices were of these sorts: at the grafted Mo, with the molecule's hydrogen going straight to the NMe₂; at the grafted Mo, with the molecule's proton passed on by an OH bonded to one Si. A second learned potential made 153 further searches for saddles and relaxed 200 poses of the adsorbed gas. 4 of the lowest paths were then tried in DFT. The record gives one that runs downhill from the gas if there is one, and otherwise the lowest, preferring those without side reactions. Each saddle has a negative curvature in DFT, and was followed down on both sides. A lower path, or another reaction altogether, may exist. Any barrier between the gas and the path's start wasn't searched for in DFT.", "zero_point_terms": "They are harmonic, from the vibrations of 19 atoms at and around the reacting bonds, with all the others held. Each is for r²SCAN+rVV10's own states, and needn't suit a method whose value is between others.", "warnings": "The optimiser's points go through the program's interface for dynamics, which can warn of a trajectory's energy whenever the search jumps to an unrelated structure. A real change of electronic state at a given structure shows against its single point, and is then listed as a doubt."}, "known_errors": ["This sort of step missed our check against measurements. Against 4 measured apparent activation energies, of silanes with silica's OH and of water with Al–CH₃, with zero-point terms added, r²SCAN+rVV10 was off by 0.27 eV on average (31% of their mean size), and too low in 2. On the same structures the error was 0.26 eV (30%) in HSE06-D3(BJ), 0.28 eV (33%) in rev-vdW-DF2, 0.48 eV (56%) in RPBE. Of 5 differences over 0.3 eV between those cases, r²SCAN+rVV10 had the right sign in 3, and was off by 0.45 eV (55%) on average. One reference was measured in supercritical CO₂, and one is our slope through two measured rates. No barrier of a metal precursor, or on a nitride, was checked. As a rough test of energies, one molecule's ligand exchanges in r²SCAN+rVV10 released this share of a whole cycle's measured heat, which includes the film's condensation: 72% for Al₂O₃.", "In 97 random steps of this kind, searched with one potential, a second search with twice the tries found a path more than 0.1 eV lower, or one with no barrier, in 16, where barriers averaged 0.9 eV. Three slower ones hadn't ended, and neither search can find a mechanism that wasn't among its routes.", "On our structures, mostly of non-metals, VASP's single points repeated 133 of r²SCAN+rVV10's barriers to 0.008 eV on average (1% of their mean size), and 159 reaction energies to 0.012 eV (1%). A finer k-mesh moved such values by under 0.01 eV on average (under 1%), and by 0.17 eV at most.", "Energies are electronic ones, extrapolated to no smearing, with no zero-point, thermal or entropy terms and no spin–orbit coupling. They hold for this slab and coverage, and the slab's size wasn't varied for this case."], "reacting_bonds": {"site_and_mechanism": "at the grafted Mo, with the molecule's proton passed on by an OH bonded to one Si", "bonds_to_form": ["Mo112–O150", "H151–O105", "H109–N142"], "bonds_to_break": ["O150–H151", "O105–H109"], "bonds_free_to_break_or_stay": ["Mo112–N142"]}, "outcome": "One saddle was found on the path. The path's largest rise is from the path's end to the products apart.", "values": [{"quantity": "barrier", "definition": "The energy of the saddle less that of the adsorbed complex. The path itself starts 0.28 eV above the latter, and no barrier between those two was calculated.", "eV": {"r²SCAN+rVV10": 0.44, "HSE06-D3(BJ)": 0.59, "rev-vdW-DF2": 0.5, "RPBE": 0.77, "ωB97M-V": 0.53}, "agreement": "The slab's 4 methods with dispersion span 0.15 eV, or 34% of r²SCAN+rVV10's value.", "zero_point_term_to_add_eV": {"r²SCAN+rVV10": -0.05}}, {"quantity": "saddle's energy from the gas", "definition": "The energy of the saddle less that of the reactants apart. It's negative where the saddle lies below the gas's level.", "eV": {"r²SCAN+rVV10": -0.31, "HSE06-D3(BJ)": -0.14, "rev-vdW-DF2": -0.19, "RPBE": 0.48, "ωB97M-V": -0.13}, "agreement": "The slab's 4 methods with dispersion agree on the sign, and span 0.18 eV, or 58% of r²SCAN+rVV10's value. RPBE, without dispersion, has the opposite sign to r²SCAN+rVV10.", "zero_point_term_to_add_eV": {"r²SCAN+rVV10": 0.05}}, {"quantity": "reverse barrier", "definition": "The energy of the saddle less that of the path's end.", "eV": {"r²SCAN+rVV10": 0.51, "HSE06-D3(BJ)": 0.54, "rev-vdW-DF2": 0.46, "RPBE": 0.57, "ωB97M-V": 0.7}, "agreement": "The slab's 4 methods with dispersion span 0.24 eV, or 47% of r²SCAN+rVV10's value.", "zero_point_term_to_add_eV": {"r²SCAN+rVV10": -0.17}}, {"quantity": "largest rise", "definition": "Each method's own largest rise from one state to a later one, between the reactants and the products, among the states that it calculated. In r²SCAN+rVV10 it's from the path's end to the products apart.", "eV": {"r²SCAN+rVV10": 0.85, "HSE06-D3(BJ)": 0.85, "rev-vdW-DF2": 0.81, "RPBE": 0.77, "ωB97M-V": 0.85}, "agreement": "The slab's 4 methods with dispersion span 0.04 eV, or 5% of r²SCAN+rVV10's value.", "zero_point_term_to_add_eV": {"r²SCAN+rVV10": -0.13}}, {"quantity": "adsorption energy", "definition": "The energy of the adsorbed complex less that of the reactants apart. It's negative where the gas binds, before it reacts. Only places near the reacting sites were searched.", "eV": {"r²SCAN+rVV10": -0.75, "HSE06-D3(BJ)": -0.73, "rev-vdW-DF2": -0.69, "RPBE": -0.29, "ωB97M-V": -0.66}, "agreement": "The slab's 4 methods with dispersion agree on the sign, and span 0.09 eV, or 12% of r²SCAN+rVV10's value. RPBE, without dispersion, has the same sign as r²SCAN+rVV10.", "zero_point_term_to_add_eV": {"r²SCAN+rVV10": 0.1}}, {"quantity": "reaction energy", "definition": "The energy of the products apart less that of the reactants apart. It's negative where the step releases energy. The surface after was relaxed from this path's end, and may not be in its lowest form.", "eV": {"r²SCAN+rVV10": 0.03, "HSE06-D3(BJ)": 0.12, "rev-vdW-DF2": 0.12, "RPBE": -0.08, "ωB97M-V": 0.02}, "agreement": "The slab's 4 methods with dispersion agree on the sign, and span 0.10 eV.", "zero_point_term_to_add_eV": {"r²SCAN+rVV10": 0.09}}, {"quantity": "reaction energy to the lowest product found", "definition": "The same equation's energy, to the lowest product of a separate search over sites and conformers, which a learned potential proposed and DFT relaxed. No path to that product was calculated. This case's series take this value. Its route or site, before it relaxed: at the grafted Mo, with the molecule's proton passed on by an OH bonded to one Si. In it O100 is bonded to H151 and Si76; Mo112 is bonded to N131, N117, O98 and O150; O150 is bonded to H152 and Mo112; H151 is bonded to O100.", "eV": {"r²SCAN+rVV10": -0.03, "HSE06-D3(BJ)": 0.02, "rev-vdW-DF2": 0.02, "RPBE": -0.32, "ωB97M-V": -0.05}, "agreement": "The slab's 4 methods with dispersion lie on both sides of zero, and span 0.07 eV."}, {"quantity": "reaction energy before anything leaves", "definition": "The energy of the path's end less that of the reactants apart.", "eV": {"r²SCAN+rVV10": -0.82, "HSE06-D3(BJ)": -0.68, "rev-vdW-DF2": -0.65, "RPBE": -0.09, "ωB97M-V": -0.83}, "agreement": "The slab's 4 methods with dispersion agree on the sign, and span 0.18 eV, or 22% of r²SCAN+rVV10's value. RPBE, without dispersion, has the same sign as r²SCAN+rVV10.", "zero_point_term_to_add_eV": {"r²SCAN+rVV10": 0.22}}, {"quantity": "desorption energy of what leaves", "definition": "The energy of the products apart less that of the path's end. It includes the surface's relaxation afterwards, and no barrier to it was searched for.", "eV": {"r²SCAN+rVV10": 0.85, "HSE06-D3(BJ)": 0.8, "rev-vdW-DF2": 0.77, "RPBE": 0.01, "ωB97M-V": 0.85}, "agreement": "The slab's 4 methods with dispersion agree on the sign, and span 0.08 eV, or 9% of r²SCAN+rVV10's value.", "zero_point_term_to_add_eV": {"r²SCAN+rVV10": -0.13}}], "rate_constants": {"about": "log₁₀ of rates in s⁻¹ over one saddle at one site, by harmonic transition-state theory. Each takes its method's energies, and r²SCAN+rVV10's quantum vibrations of the atoms that the zero-point terms cover, with those under 50 cm⁻¹ raised to that. The spread is that of the methods with dispersion. It isn't the whole error, since tunnelling, other paths, anharmonic motion and the other atoms' entropy are left out. None is given where a barrier is too low for the theory, or from a molecule that the method binds by under 3kT. They haven't been checked against measurements, and aren't rates of growth or etching.", "tables": [{"of": "From the gas over the saddle. It's for a free site and an ideal gas at 1 Torr, and holds while adsorbed molecules mostly desorb again. None is given where they would mostly fill the site. The products lie above this saddle, so the whole step can be far slower.", "rates": [{"celsius": 100, "log10_per_second": {"r²SCAN+rVV10": null, "HSE06-D3(BJ)": 2.8, "rev-vdW-DF2": 3.6, "RPBE": -5.5, "ωB97M-V": 2.7}}, {"celsius": 200, "log10_per_second": {"r²SCAN+rVV10": 4.3, "HSE06-D3(BJ)": 2.4, "rev-vdW-DF2": 3.0, "RPBE": -4.2, "ωB97M-V": 2.3}, "spread_in_decades": 2.0}, {"celsius": 300, "log10_per_second": {"r²SCAN+rVV10": 3.7, "HSE06-D3(BJ)": 2.2, "rev-vdW-DF2": 2.7, "RPBE": -3.2, "ωB97M-V": 2.1}, "spread_in_decades": 1.6}, {"celsius": 400, "log10_per_second": {"r²SCAN+rVV10": 3.4, "HSE06-D3(BJ)": 2.1, "rev-vdW-DF2": 2.5, "RPBE": -2.6, "ωB97M-V": 2.0}, "spread_in_decades": 1.4}]}, {"of": "From the adsorbed complex over the saddle. The molecule can desorb instead, so this doesn't rank gases by how readily they react. The products lie above this saddle, so the whole step can be far slower.", "rates": [{"celsius": 100, "log10_per_second": {"r²SCAN+rVV10": 6.8, "HSE06-D3(BJ)": 4.8, "rev-vdW-DF2": 6.0, "RPBE": 2.3, "ωB97M-V": 5.5}, "spread_in_decades": 2.0}, {"celsius": 200, "log10_per_second": {"r²SCAN+rVV10": 7.9, "HSE06-D3(BJ)": 6.3, "rev-vdW-DF2": 7.2, "RPBE": 4.3, "ωB97M-V": 6.8}, "spread_in_decades": 1.6}, {"celsius": 300, "log10_per_second": {"r²SCAN+rVV10": 8.6, "HSE06-D3(BJ)": 7.2, "rev-vdW-DF2": 8.0, "RPBE": 5.6, "ωB97M-V": 7.7}, "spread_in_decades": 1.4}, {"celsius": 400, "log10_per_second": {"r²SCAN+rVV10": 9.0, "HSE06-D3(BJ)": 7.9, "rev-vdW-DF2": 8.6, "RPBE": 6.5, "ωB97M-V": 8.3}, "spread_in_decades": 1.1}]}, {"of": "Backwards from the path's end over the saddle. The molecule can desorb instead, so this doesn't rank gases by how readily they react.", "rates": [{"celsius": 100, "log10_per_second": {"r²SCAN+rVV10": 8.0, "HSE06-D3(BJ)": 7.6, "rev-vdW-DF2": 8.7, "RPBE": null, "ωB97M-V": 5.4}, "spread_in_decades": 3.3}, {"celsius": 200, "log10_per_second": {"r²SCAN+rVV10": 9.0, "HSE06-D3(BJ)": 8.7, "rev-vdW-DF2": 9.6, "RPBE": null, "ωB97M-V": 7.0}, "spread_in_decades": 2.6}, {"celsius": 300, "log10_per_second": {"r²SCAN+rVV10": 9.7, "HSE06-D3(BJ)": 9.5, "rev-vdW-DF2": 10.2, "RPBE": null, "ωB97M-V": 8.1}, "spread_in_decades": 2.1}, {"celsius": 400, "log10_per_second": {"r²SCAN+rVV10": 10.2, "HSE06-D3(BJ)": 10.0, "rev-vdW-DF2": 10.6, "RPBE": null, "ωB97M-V": 8.8}, "spread_in_decades": 1.8}]}]}, "states": {"about": "All of these are r²SCAN+rVV10's, unless a key names another method. An atom's number is its place in the cell, and a bonded neighbour is any atom within about 1.3 times the sum of the covalent radii, which at a saddle can be a mere contact. Energies count from the surface before the step, with any arriving gas far away. An imaginary wavenumber is from DFT's curvature along a direction that the optimiser's model gave, so its size is a lower limit. Stiff vibrations are the harmonic ones above 1300 cm⁻¹, of the atoms around the reacting bonds alone. A slab's gap and edges are those of the whole thin slab at its k-points, surface states and underside included, so they aren't the material's own. Where a molecule has no bound empty level, its LUMO is a state of its box. The dipole is the whole cell's, and is positive where its positive end is on top.", "in_order": [{"state": "the surface before the step", "is": "a minimum", "lengths_Å": {"H109–N142": 3.37, "O105–H109": 0.99, "Mo112–N142": 1.94}, "bonded_neighbours_Å": {"O105": "H109 0.99, Si82 1.62", "H109": "O105 0.99", "Mo112": "N131 1.74, N117 1.78, N142 1.94, O98 1.92", "N142": "C141 1.45, C143 1.45, Mo112 1.94"}, "bader_charges_e": {"O105": -1.51, "H109": 0.63, "Mo112": 2.35, "N142": -1.17}, "gap_eV": {"r²SCAN+rVV10": 3.62, "HSE06-D3(BJ)": 4.5}, "band_edges_from_the_vacuum_eV": {"r²SCAN+rVV10": {"highest_filled": -5.55, "lowest_empty": -1.92}, "HSE06-D3(BJ)": {"highest_filled": -6.11, "lowest_empty": -1.61}}, "dipole_e_Å": 0.54}, {"state": "the arriving gas", "is": "a molecule of H₂O", "lengths_Å": {"O150–H151": 0.96}, "stiff_vibrations_per_cm": [1642, 3811, 3913], "bonded_neighbours_Å": {"O150": "H151 0.96, H152 0.96", "H151": "O150 0.96"}, "bader_charges_e": {"O150": -1.13, "H151": 0.57}, "homo_lumo_gap_eV": {"r²SCAN+rVV10": 7.22, "HSE06-D3(BJ)": 7.97}}, {"state": "the adsorbed complex", "is": "a minimum off the path, the lowest that was found with the gas whole, which may lie at another site", "energy_eV": -0.75, "lengths_Å": {"O150–H151": 0.99, "H151–O105": 1.67, "O150–H111": 1.77}, "bonded_neighbours_Å": {"O105": "H109 1.00, Si82 1.62", "H111": "O107 0.98", "O150": "H152 0.96, H151 0.99", "H151": "O150 0.99"}, "bader_charges_e": {"O105": -1.5, "H111": 0.65, "O150": -1.22, "H151": 0.65, "sum over the atoms from the gas": 0.01}, "gap_eV": {"r²SCAN+rVV10": 3.56, "HSE06-D3(BJ)": 4.45}, "dipole_e_Å": 0.77}, {"state": "the path's start", "is": "a minimum", "energy_eV": -0.47, "lengths_Å": {"Mo112–O150": 3.13, "H151–O105": 1.76, "H109–N142": 2.28, "O150–H151": 0.98, "O105–H109": 0.97, "Mo112–N142": 1.97}}, {"state": "the saddle", "is": "a saddle", "energy_eV": -0.31, "lengths_Å": {"Mo112–O150": 2.6, "H151–O105": 1.57, "H109–N142": 1.33, "O150–H151": 1.01, "O105–H109": 1.17, "Mo112–N142": 2.09}, "angles_deg": {"H151–O150–Mo112": 97, "N142–Mo112–O150": 74, "O150–H151–O105": 163, "H109–O105–H151": 80, "O105–H109–N142": 168, "Mo112–N142–H109": 102}, "imaginary_wavenumber_per_cm": 706, "bonded_neighbours_Å": {"O105": "H109 1.17, Si82 1.59", "H109": "O105 1.17, N142 1.33", "Mo112": "N131 1.72, N117 1.77, N142 2.09, O98 1.91", "N142": "H109 1.33, C141 1.47, C143 1.47, Mo112 2.09", "O150": "H152 0.97, H151 1.01", "H151": "O150 1.01"}, "bader_charges_e": {"O105": -1.52, "H109": 0.59, "Mo112": 2.35, "N142": -1.18, "O150": -1.25, "H151": 0.64}, "gap_eV": {"r²SCAN+rVV10": 3.56, "HSE06-D3(BJ)": 4.5}, "dipole_e_Å": 0.73}, {"state": "the path's end", "is": "a minimum", "energy_eV": -0.82, "lengths_Å": {"Mo112–O150": 2.11, "H151–O105": 0.99, "H109–N142": 1.02, "O150–H151": 1.6, "O105–H109": 3.64, "Mo112–N142": 2.25}, "bonded_neighbours_Å": {"O105": "H151 0.99, Si82 1.61", "H109": "N142 1.02", "Mo112": "N131 1.72, N117 1.76, N142 2.25, O98 1.95, O150 2.11", "N142": "H109 1.02, C143 1.47, C141 1.48, Mo112 2.25", "O150": "H152 0.97, Mo112 2.11", "H151": "O105 0.99"}, "bader_charges_e": {"O105": -1.51, "H109": 0.41, "Mo112": 2.41, "N142": -1.08, "O150": -1.25, "H151": 0.64}, "gap_eV": {"r²SCAN+rVV10": 3.45, "HSE06-D3(BJ)": 4.46}, "dipole_e_Å": 1.07}, {"state": "the surface after the step", "is": "a minimum", "lengths_Å": {"Mo112–O150": 2.01, "H151–O105": 0.96, "O150–H151": 2.09}, "stiff_vibrations_per_cm": [3768, 3834], "bonded_neighbours_Å": {"O105": "H151 0.96, Si82 1.64", "Mo112": "N131 1.72, N117 1.74, O98 1.93, O150 2.01", "O150": "H152 0.96, Mo112 2.01", "H151": "O105 0.96"}, "bader_charges_e": {"O105": -1.45, "Mo112": 2.4, "O150": -1.2, "H151": 0.63}, "gap_eV": {"r²SCAN+rVV10": 3.78, "HSE06-D3(BJ)": 4.7}, "band_edges_from_the_vacuum_eV": {"r²SCAN+rVV10": {"highest_filled": -5.78, "lowest_empty": -2.0}, "HSE06-D3(BJ)": {"highest_filled": -6.37, "lowest_empty": -1.67}}, "dipole_e_Å": 0.6}, {"state": "the leaving gas", "is": "a molecule of C₂H₇N", "lengths_Å": {"H109–N142": 1.01}, "bonded_neighbours_Å": {"H109": "N142 1.01", "N142": "H109 1.01, C141 1.45, C143 1.45"}, "bader_charges_e": {"H109": 0.34, "N142": -1.03}, "homo_lumo_gap_eV": {"r²SCAN+rVV10": 5.15, "HSE06-D3(BJ)": 5.61}}]}, "structures": {"about": "Positions in Å of the reacting groups and the atoms that hold them, with the vacuum along +z. The slab is periodic in its plane, so two bonded atoms may be printed a cell apart. The minima and saddles are r²SCAN+rVV10's.", "the path's start": "Si82 3.44 2.73 12.79; O98 3.40 -1.38 13.82; O105 3.22 2.14 14.29; H109 3.91 1.62 14.73; Mo112 3.69 -1.48 15.74; N117 5.19 -2.35 16.08; N131 2.36 -2.29 16.48; C141 5.37 0.76 16.82; N142 4.01 0.28 16.57; C143 3.07 0.93 17.47; H144 5.69 0.53 17.84; H145 6.08 0.32 16.12; H146 5.41 1.85 16.70; H147 3.36 0.78 18.52; H148 2.06 0.54 17.32; H149 3.05 2.01 17.28; O150 1.27 0.38 15.08; H151 1.96 1.03 14.82; H152 1.28 -0.25 14.35", "the saddle": "Si82 3.46 2.72 12.86; O98 3.36 -1.46 13.79; O105 3.23 2.15 14.33; H109 3.72 1.51 15.19; Mo112 3.57 -1.14 15.66; N117 5.09 -1.93 16.09; N131 2.34 -1.89 16.61; C141 5.43 1.13 16.53; N142 4.02 0.80 16.27; C143 3.17 1.39 17.32; H144 5.76 0.71 17.49; H145 6.06 0.72 15.74; H146 5.55 2.21 16.55; H147 3.43 0.99 18.30; H148 2.12 1.18 17.11; H149 3.31 2.48 17.33; O150 1.56 0.31 14.91; H151 2.09 1.09 14.56; H152 1.36 -0.21 14.12", "the path's end": "Si82 3.45 2.82 12.83; O98 3.42 -1.57 13.95; O105 3.37 2.28 14.34; H109 1.34 0.61 16.86; Mo112 2.88 -1.19 15.79; N117 4.44 -1.31 16.59; N131 1.86 -2.50 16.25; C141 3.09 1.34 17.59; N142 2.14 0.23 17.36; C143 1.66 -0.33 18.63; H144 3.95 0.95 18.13; H145 3.42 1.76 16.64; H146 2.61 2.13 18.19; H147 2.48 -0.84 19.13; H148 0.88 -1.06 18.43; H149 1.28 0.46 19.29; O150 1.75 0.32 14.85; H151 2.72 1.55 14.52; H152 1.60 -0.03 13.96"}, "run_times": ["search for the lowest product with the learned potential PET-MAD and D3(BJ), 2 runs (152 to 159 atoms): 673 to 1,005 s each on 16 vCPUs (AMD EPYC, Intel Xeon).", "first guesses at the step's saddles with the learned potential PET-MAD and D3(BJ), 2 runs (152 to 159 atoms): 811 to 978 s each on 16 vCPUs (AMD EPYC).", "relaxations with a learned potential, and not DFT, 3 runs (142 to 152 atoms): 32 to 63 s each on one shared H100.", "checks of the proposed structures with the learned potential PET-MAD and D3(BJ), 3 runs (152 to 159 atoms): 81 to 467 s each on 8 vCPUs (AMD EPYC).", "r²SCAN+rVV10 relaxation in our DFT code, with the learned potential PET-MAD choosing the steps, 15 runs (112 to 152 atoms): 32 to 258 s each on 16 vCPUs (AMD EPYC, Intel Xeon).", "r²SCAN+rVV10 single point in our DFT code, with a search for lower electronic states, 18 runs (112 to 152 atoms): 43 to 347 s each on 16 vCPUs (AMD EPYC, Intel Xeon).", "r²SCAN+rVV10 relaxation of a molecule in our DFT code, with the learned potential PET-MAD choosing the steps (47 atoms): 85 s on 16 vCPUs (Intel Xeon).", "r²SCAN+rVV10 single point of a molecule in our DFT code, with a search for lower electronic states (47 atoms): 122 s on 16 vCPUs (Intel Xeon).", "search for the step's paths with the learned potential PET-MAD and D3(BJ) (152 atoms): 5,466 s on 16 vCPUs (Intel Xeon).", "searches for saddles and their ends with a learned potential, and not DFT, 3 runs (152 atoms): 29 to 444 s each on one shared H100.", "turning groups about their bonds, with no energies: 3 s on 4 vCPUs (AMD EPYC).", "r²SCAN+rVV10 relaxation of a molecule in our DFT code, with the learned potential PET-MAD choosing the steps, 3 runs (3 to 10 atoms): 12 to 26 s each on 8 vCPUs (AMD EPYC).", "r²SCAN+rVV10 single point of a molecule in our DFT code, with a search for lower electronic states, 3 runs (3 to 10 atoms): 15 to 60 s each on 8 vCPUs (AMD EPYC, Intel Xeon).", "r²SCAN+rVV10 search for saddles and their ends in our DFT code, with the learned potential PET-MAD choosing the steps (152 atoms): 1,141 s on 16 vCPUs (AMD EPYC).", "rev-vdW-DF2 single point in our DFT code, with a search for lower electronic states, 2 runs (142 to 149 atoms): 55 to 104 s each on 16 vCPUs (AMD EPYC).", "RPBE single point in our DFT code, with a search for lower electronic states, 2 runs (142 to 149 atoms): 36 to 47 s each on 16 vCPUs (AMD EPYC).", "HSE06-D3(BJ) single point in our DFT code, with a search for lower electronic states, 2 runs (142 to 149 atoms): 191 to 893 s each on 16 vCPUs (AMD EPYC, Intel Xeon).", "a run of our DFT code that needed more memory (142 atoms): 376 s on 16 vCPUs (AMD EPYC).", "ωB97M-V single point in our DFT code, with a search for lower electronic states (142 atoms): 62 s on one H100.", "rev-vdW-DF2 single point of a molecule in our DFT code, with a search for lower electronic states, 2 runs (3 to 10 atoms): 11 to 27 s each on 8 vCPUs (AMD EPYC).", "RPBE single point of a molecule in our DFT code, with a search for lower electronic states, 2 runs (3 to 10 atoms): 6 to 12 s each on 8 vCPUs (AMD EPYC).", "HSE06-D3(BJ) single point of a molecule in our DFT code, with a search for lower electronic states, 2 runs (3 to 10 atoms): 12 to 25 s each on 8 vCPUs (AMD EPYC).", "ωB97M-V single point of a molecule in our DFT code, with a search for lower electronic states, 2 runs (3 to 10 atoms): 34 to 101 s each on 8 vCPUs (AMD EPYC, Intel Xeon).", "ωB97M-V single point in our DFT code, with a search for lower electronic states (149 atoms): 609 s on 16 vCPUs (AMD EPYC).", "rev-vdW-DF2 single points on 4 structures in our DFT code, with a search for lower electronic states (152 atoms): 563 s on 16 vCPUs (Intel Xeon).", "RPBE single points on 4 structures in our DFT code, with a search for lower electronic states (152 atoms): 460 s on 16 vCPUs (Intel Xeon).", "HSE06-D3(BJ) single points on 4 structures in our DFT code, with a search for lower electronic states (152 atoms): 1,701 s on 16 vCPUs (Intel Xeon).", "ωB97M-V single points on 4 structures in our DFT code, with a search for lower electronic states (152 atoms): 2,596 s on 16 vCPUs (AMD EPYC).", "r²SCAN+rVV10 force constants by finite differences in our DFT code, 5 runs (142 to 152 atoms): 1,065 to 2,816 s each on 16 vCPUs (AMD EPYC, Intel Xeon).", "r²SCAN+rVV10 force constants by finite differences in our DFT code, 2 runs (3 to 10 atoms): 35 to 280 s each on 8 vCPUs (AMD EPYC, Intel Xeon)."]}